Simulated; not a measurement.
{"formula": "Rb2LiVCl6", "space_group": "C2/m", "property": "relaxed structure and formation energy", "method": {"name": "r²SCAN+U+rVV10 (U = 1 eV on V)", "program": "dft", "known_error": "On oxides and halides with a U in our tests, it missed measured formation enthalpies by 0.03 eV per atom and volumes by 2% on average. Its competing phases and elements may have used any of our builds. Put on one zero, their energies agreed within 0.13 meV per atom in nine of ten, but about one magnetic run in fifty ended in another state."}, "notes": ["The hull is built from a list of measured and predicted phases of these elements, in the same method. Most of those were relaxed by a learned potential and then loosely by DFT, which in a few left the potential's cell as it was.", "The energies of the metals with a U, and of O₂, F₂ and Cl₂, each have a shift that is fitted to measured formation enthalpies.", "A label such as Cl1 counts that element's sites, in the structure's order.", "The formation energy is relative to bcc Rb, bcc Li, V's fitted energy and Cl₂'s fitted energy.", "Its gap is called direct or indirect in the zone of the magnetic cell, which is twice as large as the crystal's primitive cell and folds its bands.", "In our tests on five chlorides and bromides, the gap in r²SCAN with a U was up to 1.5 eV too narrow.", "r²SCAN+U+rVV10 can choose the wrong magnetic order, or give one to a crystal that really has none.", "With a U, an order of the d orbitals can distort a crystal far more than it really does."], "caution": "Some of these results are doubtful; see the notes after them.", "structure": {"cell": {"a": 12.007, "b": 6.915, "c": 5.943, "beta": 91.02}, "sites": [["Rb", "4i", 0.3322, 0, 0.2538], ["Li", "2a", 0, 0, 0], ["V", "2c", 0, 0, 0.5], ["Cl", "4i", 0.1615, 0, 0.7438], ["Cl", "8j", 0.0801, 0.2425, 0.2678]], "relaxed_in": "r²SCAN+U+rVV10 (U = 1 eV on V)", "before_relaxation": {"source": "a calculated one from the Materials Project", "space_group": "P-3m1", "cell": {"a": 7.125, "c": 6.076}, "sites": [["Rb", "2d", "1/3", "2/3", 0.2429], ["Li", "1a", 0, 0, 0], ["V", "1b", 0, 0, 0.5], ["Cl", "6i", 0.157, 0.843, 0.7322]]}}, "values": {"formation_energy_eV_per_atom": -1.978, "energy_above_hull_meV_per_atom": 0, "band_gap_eV": 1.65, "gap_is_direct": false, "least_direct_gap_eV": 1.68, "density_g_per_cm3": 2.97, "volume_Å3_per_atom": 24.67, "magnetic_order": "antiferromagnetic", "kind_of_order_is_decided_in_this_method": true, "net_moment_μB_per_formula_unit": 0.0, "dimensions_of_bonding": 3, "is_polar": false, "nearest_neighbours_Å": {"V–Cl": 2.39, "Li–Cl": 2.49, "Rb–Cl": 3.46}, "neighbours": {"Rb": "12 Cl at 3.46 to 3.74 Å [RbCl₁₂ anticuboctahedron]", "Li": "6 Cl at 2.49 Å [LiCl₆ octahedron, angles 85 to 95°]", "V": "6 Cl (4 at 2.39 and 2 at 2.40 Å) [VCl₆ octahedron]", "Cl1": "1 V at 2.40 Å, 1 Li at 2.49 Å and 4 Rb (2 at 3.46, 1 at 3.59 and 1 at 3.63 Å)", "Cl2": "1 V at 2.39 Å, 1 Li at 2.49 Å and 4 Rb at 3.46 to 3.74 Å"}, "shortest_distances_of_other_pairs_Å": {"Li–V": 2.97}, "lowest_mixture_of_other_formulas": [{"formula": "Rb3V2Cl9", "space_group": "P6_3/mmc", "share_of_atoms": 0.467, "formation_energy_eV_per_atom": -1.888, "structure_is_by_analogy": true}, {"formula": "Rb3VCl6", "space_group": "P2_1/c", "share_of_atoms": 0.333, "formation_energy_eV_per_atom": -2.007, "structure_is_by_analogy": true}, {"formula": "LiCl", "space_group": "Fm-3m", "share_of_atoms": 0.2, "formation_energy_eV_per_atom": -2.07, "structure_is_from": "the Materials Project"}], "energy_above_that_mixture_meV_per_atom": -14}, "notes_on_the_results": {"notes": ["DFT reaches this structure both by itself and after a learned potential has taken the relaxation's first steps. No distortion of lower symmetry was looked for, except any that an order of spins or orbitals brings, so the crystal may be unstable against one.", "The crystal's relaxation began in space group P-3m1 with 10 atoms in the primitive cell, and didn't keep that symmetry.", "Through its 6 Cl, Li shares faces with 2 V. Through its 6 Cl, V shares faces with 2 Li. That count leaves out Rb.", "Another structure of this formula, one from the Materials Project in space group P-3m1, is level with the crystal, and has nearly the same volume.", "Occupations of the d shells' natural orbitals, out of 1 for each spin, with U = 1 eV on V: V, majority 0.99 × 2, 0.30, 0.28, 0.13 and minority 0.24, 0.23, 0.09, 0.07 × 2.", "The electrons with a U may settle in several states, and this is the lowest that a search found in this cell. The orbitals with a U have less symmetry than the starting structure, and the atoms were free to follow."]}, "run_times": {"relaxation_and_ground_state": ["r²SCAN+U+rVV10 single point, 2 runs (10 atoms, 48 k-points, spin-polarised): 28 to 47 s each on 4 vCPUs (Intel Xeon).", "r²SCAN+U+rVV10 search for the lowest filling of the orbitals, 4 runs (10 atoms, spin-polarised, light settings): from 1.8 min (12 k-points) to 3.5 min (18 k-points) on 4 vCPUs (Intel Xeon), summing to 11 min.", "r²SCAN+U+rVV10 search for the lowest filling of the orbitals (20 atoms, 12 k-points, spin-polarised, light settings): 15 s on 16 vCPUs (Intel Xeon).", "r²SCAN+U+rVV10 single point, 21 runs: from 13 s to 37 s (both of those: 10 atoms, 48 k-points, spin-polarised) on 4 vCPUs (Intel Xeon), summing to 7.8 min.", "r²SCAN+U+rVV10 single point, 5 runs (20 atoms, spin-polarised, light settings): from 7 s (18 k-points) to 13 s (12 k-points) on 16 vCPUs (Intel Xeon), summing to 47 s.", "r²SCAN+U+rVV10 relaxation, 8 runs (spin-polarised): from 6 s (10 atoms, 30 k-points, 2 steps) to 41 s (20 atoms, 90 k-points, 2 steps) on 16 vCPUs (Intel Xeon), summing to 2.6 min.", "r²SCAN+U+rVV10 single point with band energies, 2 runs (20 atoms, 90 k-points, spin-polarised): 50 s (bands at 45 k-points) and 59 s (bands at 91 k-points) on 16 vCPUs (Intel Xeon).", "Together these used 2.8 vCPU-hours."]}}